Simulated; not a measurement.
{"formula": "Na3NdBi2S6", "space_group": "C2/m", "property": "relaxed structure and formation energy", "method": {"name": "r²SCAN", "program": "Our DFT code, and our DFT code for spin–orbit coupling", "known_error": "On compounds of trivalent lanthanides with 4f in the core in our tests, it missed measured volumes by 1.5% and five formation enthalpies by 0.1 eV per atom on average. Its competing phases and elements may have used any of our builds. Put on one zero, their energies agreed within 0.13 meV per atom in nine of ten, but about one magnetic run in fifty ended in another state."}, "notes": ["A learned potential took the relaxation's first steps, and DFT finished it. No distortion of lower symmetry was looked for, except any that an order of spins or orbitals brings, so the crystal may be unstable against one.", "The values with spin–orbit coupling rest on a further run, with no atom moved. All the others leave it out. In our tests on four compounds of Pb, formation energies lay 0.12 eV per atom below measured enthalpies on average without the coupling, and 0.03 below with it.", "The hull is built from a list of measured and predicted phases of these elements, in the same method. Most of those were relaxed by a learned potential and then loosely by DFT, which in a few left the potential's cell as it was.", "A label such as Na1 counts that element's sites, in the structure's order.", "The formation energy is relative to bcc Na, double hcp Nd, rhombohedral Bi and orthorhombic S₈.", "Our list of phases has no other structure of this formula, so none was compared.", "Nd is calculated as trivalent, with its 4f electrons held in the core, so their moment and levels are left out. Its PAW file is pslibrary's, regenerated with an added f projector that was set by agreement with VASP.", "Without spin–orbit coupling, the gap in r²SCAN of a compound of Pb, Bi or Po can be far wider than the real one, as it is in PbTe and Bi₂Te₃.", "With spin–orbit coupling a gap in r²SCAN is usually too narrow, so it needn't be nearer the real one than the gap without."], "structure": {"cell": {"a": 7.06, "b": 12.228, "c": 7.098, "beta": 109.32}, "sites": [["Na", "2a", 0, 0, 0], ["Na", "4g", 0, 0.3301, 0], ["Nd", "2d", 0, 0.5, 0.5], ["Bi", "4h", 0, 0.1664, 0.5], ["S", "4i", 0.2442, 0, 0.7383], ["S", "8j", 0.2464, 0.3324, 0.737]], "relaxed_in": "r²SCAN", "before_relaxation": {"source": "a calculated one from the Alexandria database", "space_group": "C2/m", "cell": {"a": 7.092, "b": 12.285, "c": 7.162, "beta": 109.24}, "sites": [["Na", "2a", 0, 0, 0], ["Na", "4g", 0, 0.3294, 0], ["Nd", "2d", 0, 0.5, 0.5], ["Bi", "4h", 0, 0.1663, 0.5], ["S", "4i", 0.2444, 0, 0.7365], ["S", "8j", 0.2454, 0.3328, 0.7351]]}}, "values": {"formation_energy_eV_per_atom": -1.281, "energy_above_hull_meV_per_atom": 0, "band_gap_eV": 2.57, "gap_is_direct": false, "least_direct_gap_eV": 2.73, "density_g_per_cm3": 4.73, "volume_Å3_per_atom": 24.09, "magnetic_order_without_4f_moments": "none", "formation_energy_with_spin_orbit_eV_per_atom": -1.22, "band_gap_with_spin_orbit_eV": 1.9, "least_direct_gap_with_spin_orbit_eV": 2.05, "dimensions_of_bonding": 3, "is_polar": false, "nearest_neighbours_Å": {"Bi–S": 2.83, "Nd–S": 2.85, "Na–S": 2.9}, "neighbours": {"Na1": "6 S (2 at 2.92 and 4 at 2.95 Å) [NaS₆ octahedron]", "Na2": "6 S (2 at 2.90, 2 at 2.94 and 2 at 2.97 Å) [NaS₆ octahedron, angles 88 to 94°]", "Nd": "6 S at 2.85 Å [NdS₆ octahedron]", "Bi": "6 S (2 at 2.83 and 4 at 2.84 Å) [BiS₆ octahedron]", "S1": "2 Bi at 2.84 Å, 1 Nd at 2.85 Å and 3 Na (1 at 2.92 and 2 at 2.97 Å)", "S2": "2 Bi at 2.83 and 2.84 Å, 1 Nd at 2.85 Å and 3 Na (1 at 2.90, 1 at 2.94 and 1 at 2.95 Å)"}, "lowest_mixture_of_other_formulas": [{"formula": "NaBiS2", "space_group": "R-3m", "share_of_atoms": 0.667, "formation_energy_eV_per_atom": -0.878, "structure_is_from": "the Materials Project"}, {"formula": "NaNdS2", "space_group": "R-3m", "share_of_atoms": 0.333, "formation_energy_eV_per_atom": -2.081, "structure_is_from": "the Materials Project"}], "energy_above_that_mixture_meV_per_atom": -2}, "notes_on_the_results": {"notes": ["Through its 6 S, each Na shares edges with 6 Na, 2 Nd and 4 Bi, and corners with 2 Nd and 4 Bi. Through its 6 S, Nd shares edges with 6 Na and 6 Bi, and corners with 6 Na. Through its 6 S, Bi shares edges with 6 Na, 3 Nd and 3 Bi, and corners with 6 Na.", "Formation energies here have false steps from one lanthanide to the next. The energy above the hull mostly cancels these steps. These calculations overstate the lanthanides' contraction. In our r²SCAN tests against measured cells, insulators' volumes were typically 2% too large with Pr or Nd and 1 to 2% too small with Dy to Tm, against 0.5% too large with Y, La or Lu.", "No moments survive from a start with parallel spins.", "The band gap is indirect, from the zone-boundary point k = (0, 1, 0) to a point near k = (0.01, 0, 0.27). The least direct gap lies at a point near k = (0.06, 0, 0.28). Here k is in the reciprocal axes of the conventional cell.", "The earlier builds can't add it with PAW files that hold 4f electrons in the core. The two runs' gaps are 1.90 eV with the coupling and 2.58 eV without it, and the gap that is given adds that change to the ground state's own."]}, "run_times": {"relaxation_and_ground_state": ["The learned potential PET-OMat, first guess at the structure, which DFT may not use (12 atoms): 11 s on 4 vCPUs (AMD EPYC).", "Our DFT code, r²SCAN single point, 2 runs (12 atoms): 22 s (36 k-points, spin-polarised) and 30 s (135 k-points) on 4 vCPUs (Intel Xeon).", "Our DFT code, r²SCAN relaxation (12 atoms, 36 k-points, 6 steps): 24 s on 4 vCPUs (Intel Xeon).", "Our DFT code, r²SCAN single point with band energies (12 atoms, 36 k-points, bands at 66 k-points): 10 s on 16 vCPUs (Intel Xeon).", "Our DFT code, r²SCAN single point with band energies (12 atoms, 36 k-points, bands at 28 k-points): 24 s on 4 vCPUs (Intel Xeon).", "Our DFT code, r²SCAN single point with band energies (12 atoms, 3×3×3 k-mesh, bands at 11 k-points): 25 s on 4 vCPUs (Intel Xeon).", "Our DFT code, r²SCAN+SOC single point with band energies (12 atoms, 3×3×3 k-mesh, bands at 11 k-points, with a search for the band edges over many further k-points): 2.6 min on 4 vCPUs (Intel Xeon).", "Together these used 22 vCPU-minutes."]}}